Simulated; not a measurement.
{"formula": "BaSiN2", "space_group": "Pnma", "property": "band gap", "method": {"name": "HSE06, without phonons or spin–orbit coupling, but for the values that name the coupling", "program": "dft", "known_error": "In our tests on 150 semiconductors to which it gave 1 to 4 eV, HSE06 missed the measured gap by 0.3 eV on average, and was up to about 1 eV too narrow in ionic ones."}, "notes": ["HSE06's band edges were sought on its k-mesh, at points where the ground state's bands lie at or near their edges, and where its own levels pointed to a narrower gap. So a place that symmetry doesn't fix is usually taken from those bands, and is only rough.", "Coordinates of k are in the reciprocal axes of the conventional cell."], "structure": {"cell": {"a": 5.578, "b": 5.635, "c": 7.503}, "sites": [["Ba", "4c", 0.0967, 0.25, 0.3812], ["Si", "4c", 0.0506, 0.25, 0.8717], ["N", "4a", 0, 0, 0], ["N", "4c", 0.349, 0.25, 0.8055]], "relaxed_in": "r²SCAN", "starting_structure": "a guess, made by putting other elements into another crystal's structure, and relaxing or resizing it with learned potentials"}, "values": {"band_gap_eV": 3.01, "gap_type": "indirect, but nearly direct", "valence_top_at": "zone-boundary point k = (0.5, 0, 0.5)", "conduction_bottom_at": "near k = (0, 0.08, 0)", "least_direct_gap_eV": 3.03, "least_direct_gap_at": "Γ", "band_gap_with_spin_orbit_eV": 3.01}, "measured": ["Measured on BaSiN2 (Cmce): band gap 4.1 eV (powder, diffuse reflectance).", "Measured on BaSiN2 (Cmce): optical gap 4.1 eV (roughly, at an unstated temperature)."], "ground_state": {"method": "r²SCAN", "program": "dft", "energy_above_hull_meV_per_atom": 91, "band_gap_eV": 2.36, "magnetic_order": "none"}, "notes_on_the_results": {"notes": ["Spin–orbit coupling doesn't change the gap in r²SCAN on this structure, and so is taken not to change HSE06's.", "The remaining notes are on the crystal's structure and ground state.", "The crystal's relaxation began in space group Pna2_1 with 16 atoms in the primitive cell, and ended within 0.03 Å of the higher symmetry of space group Pnma.", "The crystal lies 91 meV per atom above another structure of this formula, a measured one (COD 4311195) in space group Cmce."]}, "run_times": {"this_property": ["HSE06 single point with band energies (16 atoms, 54 k-points, bands at 6 k-points): 24 s on 16 vCPUs (AMD EPYC).", "r²SCAN+SOC single point with band energies (16 atoms, 36 k-points, with a search for the band edges over many further k-points): 15 s on 16 vCPUs (AMD EPYC).", "Together these used 10 vCPU-minutes.", "Of these, the runs added for a study of the band edges with spin–orbit coupling (methods run: r²SCAN+SOC) used 4.0 vCPU-minutes.", "A calculation may also rest on runs that weren't added for it."]}}